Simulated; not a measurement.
{"formula": "Hf3TaC2As2", "space_group": "P3m1", "property": "Bader charges", "method": {"name": "r²SCAN, with Bader's analysis of the density", "program": "our DFT code", "known_error": "In our tests on over 100 crystals, our DFT code's and VASP's mean charges of an element differed by 0.01 e in the median, and by about 0.3 e at most, in perchlorates, where our DFT code's match a calculation with all the electrons."}, "notes": ["Sites are numbered by element in the order of the structure's list, and are given only where an element's atoms differ by 0.05 e or more.", "A Bader charge is not an oxidation state: in a salt it's usually smaller, and in an alloy it also counts how the atoms share the space.", "Our own script averages the atoms' charges, and gives any maximum of the density on a bond between two like atoms of a non-metal or metalloid to those atoms.", "Electrons between the atoms, as in an electride, count as an atom's unless the density has a maximum there.", "The values leave out spin–orbit coupling."], "structure": {"cell": {"a": 3.399, "c": 12.257}, "sites": [["Hf", "1a", 0, 0, 0], ["Hf", "1a", 0, 0, 0.3056], ["Hf", "1b", "1/3", "2/3", 0.5068], ["Ta", "1b", "1/3", "2/3", 0.8079], ["C", "1c", "2/3", "1/3", 0.4063], ["C", "1c", "2/3", "1/3", 0.9001], ["As", "1a", 0, 0, 0.6629], ["As", "1b", "1/3", "2/3", 0.1527]], "relaxed_in": "r²SCAN", "starting_structure": "a calculated one from the Open Quantum Materials Database"}, "values": {"mean_charges_e": {"Hf": 1.83, "Ta": 1.64, "C": -2.17, "As": -1.4}, "charges_of_unlike_sites_e": {"C1": -2.23, "C2": -2.1, "As1": -1.34, "As2": -1.45}, "mean_basin_volumes_Å3": {"Hf": 12.4, "Ta": 12.9, "C": 14.1, "As": 22.1}}, "ground_state": {"method": "r²SCAN", "program": "our DFT code", "energy_above_hull_meV_per_atom": 31, "magnetic_order": "none"}, "run_times": {"this_property": ["Our DFT code, r²SCAN single point with Bader charges (8 atoms, 900 k-points): 43 s on 4 vCPUs (AMD EPYC)."]}}